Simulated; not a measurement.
{"case": "S in place of As or P at the interface of In₀.₅Ga₀.₅P on GaAs(001)", "method": "The results below are calculated by density functional theory, and not measured. Each follows the name of its functional. The learned potential PET-MAD relaxed 72 starting structures. From its lowest and displacements of the best, r²SCAN in our DFT code (PAW, 500 eV, Gaussian smearing of 0.1 eV) relaxed 18 to 0.02 eV/Å on a shifted 3×3 k-mesh, and gave the listed sites' values on 7×7. The cell keeps the clean superlattice's size. HSE06, also in our DFT code, ran on the whole cell at r²SCAN's structures. Its value is its difference from r²SCAN on 2×2, added to r²SCAN's. Taking that on 2×2 with another shift instead moves the energies and shifts that are given by up to 0.02 eV. Band edges are the bulk crystal's in the same functional, placed in the cell by the potential at its atoms. For the lower density, only each region's lowest site, and any undistorted rival of a distorted one, were relaxed again by r²SCAN in a wider cell, with spin where they had it and values on 4×4. The meshes leave a change of under about 0.03 eV between the densities unresolved. A site has spin only where a moment is given. Nothing has spin–orbit coupling.", "check_against_measurements": "Eight partition energies, of B, P and As between Si or Ge and SiGe and of Be and Zn at junctions on GaAs and InP, were compared with values worked out from measured concentrations, after scaling to the measured alloy where that differed. r²SCAN had the preferred side right in all eight and missed them by 0.05 eV (root mean square), and HSE06 by 0.07 eV, against 0.12 eV for guessing no preference. Arsenic was tested only against Ge, and the values on Si are means over two ordered alloys, of which that with 25% Ge gave P no preference. No measurement tested the segregation energies to the interface itself, the shifts, the offsets, any interstitial, any other dopant or host, or any other sort of junction.", "numerical_checks": "In 13 cases at such junctions, r²SCAN single points in VASP came within 0.02 eV of our DFT code's for one segregation energy each and any shift, and a finer k-mesh moved those by up to 0.02 eV. A longer search found no lower site for that energy. In eight more, with Li, Na, Cu, Br, Tl, Pb, Sc and Cd, r²SCAN in VASP came within 0.03 eV.", "limits": "This is one ordered interface at 0 K, with one dopant atom in each cell. It has no steps, dislocations, vacancies, clusters or second phases, which can dominate a real sample, and nothing tests whether so much of the dopant would dissolve.", "interface": "Calculated figures here are r²SCAN's, unless another method is named. The cell is a coherent (001) superlattice of 30 Å of GaAs and 27 Å of In₀.₅Ga₀.₅P, in the zinc-blende structure, at r²SCAN's lattice constant of GaAs (a = 5.667 Å). The In₀.₅Ga₀.₅P is compressed by 0.2% in the plane. The In₀.₅Ga₀.₅P is an ordered stand-in for the random alloy, in which every P has two In and two Ga neighbours. Its cations have the CuAu order, along an axis in the interface's plane. At both interfaces the GaAs ends in As, which bonds to In and Ga. The atoms and the period were relaxed in r²SCAN from the ideal lattice's sites. No intermixed or stepped interface was tried, and there are no dislocations.", "definitions": "The segregation energy is that of the cell with S on the lowest site found at the interface, less that with it on the lowest found in one side's interior, both in place of As or P. It is negative where the dopant prefers the interface, which reaches from about 3.8 Å under the boundary to 2.9 Å over it. The boundary is the height at which GaAs, below, meets In₀.₅Ga₀.₅P. The energies in sites count from that lowest site at the interface. Every cell is neutral and has one dopant, so in an interior too the dopants form a sheet. Its carriers can pass to the other side, 1 to 2 nm away, so that reference isn't a bulk crystal's at a set Fermi level. The shift is the rise that the dopant gives to the bands of In₀.₅Ga₀.₅P against those of GaAs, from the electrostatic potential at each side's deep atoms, followed along its slope to the boundary. Only one of the cell's two interfaces is doped. An offset is the edge of In₀.₅Ga₀.₅P less that of GaAs. Sites that replace different atoms are compared at the chemical potentials that the crystals GaAs, GaP and InP set. It wasn't tried in place of Ga or In or as an interstitial, where it may lie lower.", "dopant_density_in_1e14_per_cm2": 1.56, "segregation_energy_eV": {"from the interior of GaAs": {"r2SCAN": -0.22, "HSE06": -0.18}, "from the interior of In₀.₅Ga₀.₅P": {"r2SCAN": 0.02, "HSE06": 0.01}}, "band_offset_shift_eV": {"r2SCAN": null, "HSE06": null}, "lowest_site_at_the_interface": {"relaxed_in": "r2SCAN", "place": "the second atomic layer of In₀.₅Ga₀.₅P", "sort": "in place of P", "height_over_the_boundary_A": 2.2, "neighbours": "2 Ga at 2.47 Å and 2 In at 2.60 Å", "replaces_atom": 89}, "partition_energy_eV": {"inside In₀.₅Ga₀.₅P less inside GaAs": {"r2SCAN": -0.24, "HSE06": -0.19}}, "band_offsets_eV": {"r2SCAN": {"clean": {"valence": -0.23, "conduction": 0.2}}, "HSE06": {"clean": {"valence": -0.27, "conduction": 0.16}}}, "at_a_lower_density_in_r2SCAN": {"dopant_density_in_1e14_per_cm2": 0.78, "segregation_energy_eV": {"from the interior of GaAs": -0.2, "from the interior of In₀.₅Ga₀.₅P": 0.01}, "band_offset_shift_eV": null, "neighbours_at_the_interface": "2 Ga at 2.48 Å and 2 In at 2.61 Å"}, "sites": [{"relaxed_in": "r2SCAN", "place": "the interior of GaAs", "sort": "in place of As", "height_over_the_boundary_A": -14.9, "neighbours": "4 Ga at 2.47 to 2.48 Å", "replaces_atom": 41, "counts_as_the_interface": false, "energy_eV": {"r2SCAN": 0.22, "HSE06": 0.18}}, {"relaxed_in": "r2SCAN", "place": "the seventh atomic layer of GaAs", "sort": "in place of As", "height_over_the_boundary_A": -9.3, "neighbours": "4 Ga at 2.47 to 2.48 Å", "replaces_atom": 57, "counts_as_the_interface": false, "energy_eV": {"r2SCAN": 0.22}}, {"relaxed_in": "r2SCAN", "place": "the third atomic layer of GaAs", "sort": "in place of As", "height_over_the_boundary_A": -3.6, "neighbours": "4 Ga at 2.44 to 2.50 Å", "replaces_atom": 73, "counts_as_the_interface": true, "energy_eV": {"r2SCAN": 0.21}, "band_offset_shift_eV": {"r2SCAN": null}}, {"relaxed_in": "r2SCAN", "place": "the first atomic layer of GaAs", "sort": "in place of As", "height_over_the_boundary_A": -0.7, "neighbours": "3 Ga at 2.46 to 2.50 Å and 1 In at 2.60 Å", "replaces_atom": 81, "counts_as_the_interface": true, "energy_eV": {"r2SCAN": 0.1, "HSE06": 0.08}, "band_offset_shift_eV": {"r2SCAN": null, "HSE06": null}}, {"relaxed_in": "r2SCAN", "place": "the second atomic layer of In₀.₅Ga₀.₅P", "sort": "in place of P", "height_over_the_boundary_A": 2.2, "neighbours": "2 Ga at 2.47 Å and 2 In at 2.60 Å", "replaces_atom": 89, "counts_as_the_interface": true, "energy_eV": {"r2SCAN": 0.0, "HSE06": 0.0}, "band_offset_shift_eV": {"r2SCAN": null, "HSE06": null}}, {"relaxed_in": "r2SCAN", "place": "the interior of In₀.₅Ga₀.₅P", "sort": "in place of P", "height_over_the_boundary_A": 13.5, "neighbours": "2 Ga at 2.48 Å and 2 In at 2.60 Å", "replaces_atom": 121, "counts_as_the_interface": false, "energy_eV": {"r2SCAN": -0.02, "HSE06": -0.01}}], "change_in_an_electrons_potential_energy": {"about": "In r²SCAN, with the dopant on that lowest site: the median over the other atoms in slices of 4 Å, against the deep atoms of GaAs.", "height_over_the_boundary_A": [-29, -26, -22, -18, -13, -10, -6, -2, 2, 6, 10, 14, 18, 22, 26], "eV": [0.02, 0.03, 0.02, 0.01, -0.01, -0.03, -0.08, -0.18, -0.34, -0.2, -0.09, -0.05, -0.01, 0.01, 0.02]}, "why_null": ["For r²SCAN's shift, HSE06's shift, the lower density's shift and a shift in sites: the doped cell has a partly filled band or bent bands, so that the shift depends on where it's read."], "structures": {"about": "Cartesian positions in Å, both relaxed in r²SCAN. The doped one has the lowest site at the interface, and began from PET-MAD's relaxed structure. Atoms count from 1.", "cell": [[8.0147, 0.0, 0.0], [0.0, 8.0147, 0.0], [0.0, 0.0, 56.9266]], "boundary_z": 29.83, "clean": ["As 4.111 2.027 0.758", "As 0.104 6.034 0.758", "As 3.902 5.989 0.758", "As -0.105 1.981 0.758", "Ga 0.000 0.000 2.186", "Ga 4.007 4.008 2.186", "Ga 4.007 0.001 2.144", "Ga -0.001 4.008 2.144", "As 2.012 0.024 3.584", "As 6.020 4.031 3.584", "As 6.001 -0.023 3.584", "As 1.994 3.984 3.584", "Ga 2.003 2.004 5.021", "Ga 6.010 6.011 5.021", "Ga 2.003 6.011 4.979", "Ga 6.011 2.004 4.979", "As 4.016 2.007 6.417", "As 0.009 6.014 6.417", "As 3.998 6.009 6.417", "As -0.009 2.001 6.417", "Ga 0.000 0.000 7.835", "Ga 4.007 4.008 7.836", "Ga 4.007 0.000 7.831", "Ga -0.001 4.008 7.831", "As 2.004 0.003 9.249", "As 6.011 4.010 9.250", "As 6.010 -0.002 9.250", "As 2.002 4.005 9.250", "Ga 2.003 2.004 10.668", "Ga 6.010 6.011 10.668", "Ga 2.003 6.011 10.664", "Ga 6.011 2.004 10.664", "As 4.008 2.004 12.082", "As 0.001 6.011 12.082", "As 4.006 6.011 12.082", "As -0.001 2.004 12.082", "Ga 0.000 0.000 13.499", "Ga 4.007 4.007 13.499", "Ga 4.007 0.000 13.499", "Ga 0.000 4.007 13.499", "As 2.003 0.000 14.915", "As 6.010 4.007 14.915", "As 6.011 0.000 14.915", "As 2.004 4.007 14.915", "Ga 2.004 2.003 16.332", "Ga 6.011 6.011 16.332", "Ga 2.003 6.011 16.332", "Ga 6.011 2.004 16.332", "As 4.007 2.002 17.748", "As 0.000 6.009 17.748", "As 4.007 6.012 17.748", "As 0.000 2.004 17.748", "Ga 0.000 -0.001 19.162", "Ga 4.007 4.007 19.162", "Ga 4.007 0.000 19.167", "Ga 0.000 4.007 19.167", "As 2.001 -0.002 20.581", "As 6.008 4.006 20.581", "As 6.013 0.000 20.581", "As 2.006 4.008 20.581", "Ga 2.003 2.003 21.995", "Ga 6.011 6.011 21.995", "Ga 2.003 6.010 21.999", "Ga 6.010 2.003 22.000", "As 4.004 1.994 23.413", "As -0.003 6.001 23.413", "As 4.009 6.020 23.413", "As 0.002 2.012 23.414", "Ga -0.001 -0.001 24.809", "Ga 4.007 4.007 24.809", "Ga 4.006 0.000 24.851", "Ga -0.001 4.007 24.851", "As 1.979 -0.009 26.246", "As 5.987 3.998 26.246", "As 6.033 0.009 26.246", "As 2.026 4.016 26.246", "Ga 2.003 2.004 27.644", "Ga 6.010 6.011 27.644", "Ga 2.002 6.011 27.686", "Ga 6.010 2.003 27.686", "As 3.983 1.899 29.072", "As -0.024 5.906 29.072", "As 4.029 6.116 29.072", "As 0.022 2.108 29.071", "In -0.001 0.000 30.570", "In 4.006 4.007 30.571", "Ga 4.006 0.000 30.624", "Ga -0.001 4.007 30.624", "P 2.076 -0.110 32.015", "P 6.084 3.898 32.015", "P 5.936 0.110 32.015", "P 1.929 4.117 32.015", "In 2.003 2.004 33.413", "In 6.010 6.012 33.413", "Ga 2.002 6.011 33.458", "Ga 6.010 2.004 33.458", "P 4.082 1.916 34.856", "P 0.075 5.923 34.856", "P 3.931 6.100 34.856", "P -0.077 2.092 34.856", "In -0.001 0.000 36.274", "In 4.006 4.008 36.274", "Ga 4.006 0.000 36.279", "Ga -0.001 4.008 36.279", "P 2.088 -0.088 37.697", "P 6.095 3.919 37.697", "P 5.925 0.089 37.697", "P 1.918 4.096 37.697", "In 2.003 2.004 39.115", "In 6.010 6.011 39.115", "Ga 2.003 6.011 39.119", "Ga 6.010 2.004 39.119", "P 4.091 1.918 40.537", "P 0.084 5.926 40.537", "P 3.922 6.097 40.537", "P -0.086 2.090 40.537", "In -0.001 0.001 41.958", "In 4.007 4.008 41.958", "Ga 4.007 0.000 41.958", "Ga 0.000 4.008 41.958", "P 2.089 -0.085 43.378", "P 6.097 3.922 43.378", "P 5.924 0.086 43.378", "P 1.917 4.094 43.378", "In 2.003 2.004 44.798", "In 6.010 6.011 44.799", "Ga 2.003 6.012 44.799", "Ga 6.010 2.004 44.798", "P 4.093 1.919 46.219", "P 0.085 5.927 46.219", "P 3.921 6.096 46.219", "P -0.087 2.089 46.219", "In 0.000 0.001 47.642", "In 4.007 4.008 47.642", "Ga 4.007 0.000 47.637", "Ga 0.000 4.008 47.637", "P 2.092 -0.084 49.060", "P 6.099 3.923 49.060", "P 5.922 0.085 49.060", "P 1.915 4.093 49.060", "In 2.003 2.004 50.482", "In 6.010 6.011 50.482", "Ga 2.003 6.012 50.477", "Ga 6.010 2.004 50.477", "P 4.095 1.928 51.900", "P 0.088 5.936 51.900", "P 3.918 6.087 51.900", "P -0.089 2.080 51.900", "In -0.001 0.000 53.343", "In 4.007 4.008 53.343", "Ga 4.007 0.000 53.299", "Ga 0.000 4.008 53.299", "P 2.113 -0.073 54.741", "P 6.120 3.934 54.742", "P 5.901 0.074 54.741", "P 1.894 4.081 54.742", "In 2.003 2.004 56.186", "In 6.010 6.012 56.186", "Ga 2.003 6.011 56.133", "Ga 6.010 2.004 56.133"], "doped": ["As 4.107 2.023 0.756", "As 0.099 6.031 0.757", "As 3.896 5.984 0.756", "As -0.111 1.977 0.756", "Ga -0.001 -0.002 2.183", "Ga 4.007 4.005 2.183", "Ga 4.007 -0.003 2.140", "Ga -0.001 4.005 2.140", "As 2.014 0.025 3.579", "As 6.021 4.032 3.579", "As 6.002 -0.022 3.579", "As 1.995 3.985 3.579", "Ga 2.009 2.006 5.015", "Ga 6.016 6.013 5.015", "Ga 2.008 6.013 4.972", "Ga 6.016 2.006 4.972", "As 4.023 2.013 6.409", "As 0.016 6.020 6.409", "As 4.004 6.015 6.409", "As -0.003 2.007 6.409", "Ga 0.010 0.007 7.827", "Ga 4.018 4.015 7.827", "Ga 4.018 0.007 7.822", "Ga 0.010 4.015 7.822", "As 2.017 0.014 9.239", "As 6.024 4.021 9.240", "As 6.022 0.009 9.240", "As 2.014 4.016 9.240", "Ga 2.020 2.016 10.657", "Ga 6.027 6.024 10.657", "Ga 2.020 6.024 10.652", "Ga 6.027 2.016 10.652", "As 4.025 2.020 12.071", "As 0.019 6.028 12.070", "As 4.023 6.027 12.070", "As 0.016 2.019 12.070", "Ga 0.021 0.017 13.485", "Ga 4.028 4.025 13.485", "Ga 4.029 0.017 13.486", "Ga 0.022 4.025 13.484", "As 2.026 0.021 14.902", "As 6.034 4.029 14.898", "As 6.034 0.021 14.901", "As 2.026 4.028 14.901", "Ga 2.030 2.026 16.316", "Ga 6.038 6.032 16.315", "Ga 2.030 6.033 16.317", "Ga 6.038 2.028 16.313", "As 4.037 2.030 17.728", "As 0.027 6.035 17.733", "As 4.036 6.037 17.731", "As 0.027 2.032 17.731", "Ga 0.030 0.028 19.142", "Ga 4.038 4.033 19.145", "Ga 4.042 0.029 19.143", "Ga 0.031 4.033 19.151", "As 2.037 0.033 20.552", "As 6.040 4.035 20.565", "As 6.045 0.031 20.563", "As 2.040 4.038 20.565", "Ga 2.041 2.030 21.974", "Ga 6.045 6.042 21.975", "Ga 2.043 6.050 21.970", "Ga 6.046 2.033 21.983", "As 4.039 2.025 23.400", "As 0.040 6.042 23.383", "As 4.043 6.055 23.394", "As 0.042 2.043 23.394", "Ga 0.031 0.031 24.790", "Ga 4.048 4.044 24.788", "Ga 4.047 0.031 24.837", "Ga 0.046 4.049 24.811", "As 2.013 0.019 26.230", "As 6.042 4.047 26.204", "As 6.072 0.042 26.242", "As 2.063 4.050 26.228", "Ga 2.043 2.034 27.619", "Ga 6.052 6.041 27.632", "Ga 2.041 6.042 27.669", "Ga 6.058 2.059 27.646", "As 4.034 1.958 29.032", "As 0.019 5.927 29.077", "As 4.066 6.141 29.061", "As 0.063 2.142 29.060", "In -0.030 0.036 30.540", "In 4.016 4.036 30.570", "Ga 4.086 0.058 30.553", "Ga 0.002 4.023 30.628", "S 2.104 -0.126 32.016", "P 6.086 3.895 32.015", "P 5.950 0.109 32.023", "P 1.930 4.119 32.017", "In 1.971 2.044 33.451", "In 5.988 5.999 33.418", "Ga 1.949 5.944 33.536", "Ga 5.998 2.003 33.461", "P 4.061 1.885 34.853", "P 0.024 5.881 34.895", "P 3.908 6.076 34.866", "P -0.106 2.066 34.874", "In -0.031 -0.029 36.297", "In 3.968 3.978 36.287", "Ga 3.978 -0.027 36.299", "Ga -0.062 3.972 36.326", "P 2.059 -0.114 37.711", "P 6.035 3.868 37.740", "P 5.893 0.057 37.715", "P 1.882 4.066 37.706", "In 1.968 1.978 39.134", "In 5.969 5.975 39.135", "Ga 1.970 5.979 39.136", "Ga 5.961 1.963 39.161", "P 4.046 1.876 40.569", "P 0.049 5.895 40.549", "P 3.884 6.068 40.557", "P -0.120 2.055 40.556", "In -0.033 -0.034 41.976", "In 3.974 3.976 41.975", "Ga 3.963 -0.036 41.988", "Ga -0.032 3.977 41.973", "P 2.049 -0.121 43.404", "P 6.065 3.894 43.391", "P 5.891 0.056 43.393", "P 1.884 4.064 43.393", "In 1.973 1.976 44.814", "In 5.982 5.983 44.813", "Ga 1.970 5.979 44.819", "Ga 5.981 1.976 44.811", "P 4.065 1.894 46.230", "P 0.054 5.898 46.236", "P 3.893 6.069 46.232", "P -0.116 2.064 46.232", "In -0.025 -0.024 47.653", "In 3.983 3.982 47.654", "Ga 3.983 -0.024 47.647", "Ga -0.027 3.982 47.651", "P 2.069 -0.105 49.068", "P 6.075 3.901 49.071", "P 5.899 0.064 49.069", "P 1.892 4.071 49.069", "In 1.985 1.984 50.490", "In 5.992 5.992 50.490", "Ga 1.985 5.992 50.484", "Ga 5.991 1.983 50.486", "P 4.078 1.912 51.906", "P 0.071 5.920 51.905", "P 3.901 6.071 51.905", "P -0.106 2.063 51.906", "In -0.013 -0.015 53.347", "In 3.994 3.993 53.347", "Ga 3.994 -0.015 53.302", "Ga -0.013 3.993 53.301", "P 2.102 -0.084 54.743", "P 6.109 3.924 54.743", "P 5.889 0.063 54.743", "P 1.882 4.070 54.743", "In 1.997 1.994 56.186", "In 6.004 6.001 56.186", "Ga 1.996 6.001 56.132", "Ga 6.004 1.994 56.131"]}, "run_times": ["r²SCAN relaxation in our DFT code, 19 runs (160 atoms): 186 to 740 s each on 16 vCPUs (AMD EPYC).", "search of the dopant's sites with the learned potential PET-MAD (160 atoms): 115 s on 16 vCPUs (Intel Xeon).", "r²SCAN single point in our DFT code, 12 runs (2 to 160 atoms): 5 to 109 s each on 16 vCPUs (AMD EPYC).", "r²SCAN single point in our DFT code, 13 runs (160 atoms): 206 to 502 s each on 32 vCPUs (AMD EPYC).", "HSE06 single point in our DFT code, 10 runs (160 atoms): 159 to 197 s each on 32 vCPUs (AMD EPYC).", "HSE06 single point in our DFT code, 2 runs (2 atoms): 9 s each on 16 vCPUs (AMD EPYC).", "r²SCAN relaxation in our DFT code, 4 runs (320 atoms): 185 to 566 s each on 32 vCPUs (AMD EPYC).", "r²SCAN single point in our DFT code, 4 runs (320 atoms): 650 to 1,515 s each on 60 vCPUs (Intel Xeon).", "r²SCAN band edges of a bulk crystal in our DFT code, 4 runs (2 to 8 atoms): 2 to 15 s each on 16 vCPUs (AMD EPYC).", "HSE06 band edges of a bulk crystal in our DFT code, 2 runs (2 to 8 atoms): 8 to 30 s each on 16 vCPUs (AMD EPYC)."]}